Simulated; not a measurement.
{"formula": "Ca3MgPt3", "space_group": "Cmcm", "property": "Bader charges", "method": {"name": "r²SCAN, with Bader's analysis of the density", "program": "our DFT code", "known_error": "In our tests on over 100 crystals, our DFT code's and VASP's mean charges of an element differed by 0.01 e in the median, and by about 0.3 e at most, in perchlorates, where our DFT code's match a calculation with all the electrons."}, "notes": ["Sites are numbered by element in the order of the structure's list, and are given only where an element's atoms differ by 0.05 e or more.", "A Bader charge is not an oxidation state: in a salt it's usually smaller, and in an alloy it also counts how the atoms share the space.", "Our own script averages the atoms' charges, and gives any maximum of the density on a bond between two like atoms of a non-metal or metalloid to those atoms.", "Electrons between the atoms, as in an electride, count as an atom's unless the density has a maximum there.", "The values leave out spin–orbit coupling."], "structure": {"cell": {"a": 4.284, "b": 10.453, "c": 14.023}, "sites": [["Ca", "4c", 0, 0.0131, 0.25], ["Ca", "8f", 0, 0.2943, 0.1073], ["Mg", "4a", 0, 0, 0], ["Pt", "4c", 0, 0.7189, 0.25], ["Pt", "8f", 0, 0.4146, 0.5878]], "relaxed_in": "r²SCAN", "starting_structure": "a calculated one from the Alexandria database"}, "values": {"mean_charges_e": {"Ca": 1.37, "Mg": 1.43, "Pt": -1.84}, "charges_of_unlike_sites_e": {"Pt1": -1.62, "Pt2": -1.96}, "mean_basin_volumes_Å3": {"Ca": 14.3, "Mg": 8.1, "Pt": 35.3}}, "ground_state": {"method": "r²SCAN", "program": "our DFT code", "energy_above_hull_meV_per_atom": 0, "magnetic_order": "none"}, "run_times": {"this_property": ["Our DFT code, r²SCAN single point with Bader charges (14 atoms, 288 k-points): 16 s on 16 vCPUs (AMD EPYC)."]}}